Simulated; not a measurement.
{"formula": "EuCd2P2", "space_group": "P-3m1", "property": "relaxed structure and ground state", "method": {"name": "PBEsol", "program": "VASP 6.6.1", "in_general": "The crystal is relaxed with density functional theory in VASP, a plane-wave PAW code, using PBEsol, a GGA functional, with spin. DFT starts from a learned potential's guess (PET-MAD or PET-OMat) where that lies near the starting structure, and from the starting structure too where the guess goes far. A few collinear magnetic orders are tried wherever a moment survives, and the relaxation keeps the starting symmetry unless such an order lowers it. All this is at 0 K, for perfectly ordered crystals, without zero-point energy, spin–orbit coupling, a Hubbard U or long-range dispersion forces. VASP gives the energies, forces and stresses, and our own optimiser moves the atoms and the cell, with the stress corrected for the finite cutoff."}, "caution": "Some of these results are doubtful; see the notes after them.", "values": {"volume_Å3_per_atom": 21.91, "density_g_per_cm3": 6.65, "formation_energy_eV_per_atom": -0.643, "band_gap_eV": 0.0, "magnetic_order": "ferromagnetic", "net_spin_moment_μB_per_formula_unit": 7.0, "largest_atomic_spin_moment_μB": 6.71}, "structure": {"cell": {"a": 4.281, "c": 6.904}, "sites": [["Eu", "1a", 0, 0, 0], ["Cd", "2d", "1/3", "2/3", 0.3601], ["P", "2d", "1/3", "2/3", 0.7591]], "relaxed_in": "PBEsol", "starting_structure": "a calculated one from the Materials Project", "before_relaxation": {"space_group": "P-3m1", "cell": {"a": 4.34, "c": 7.133}, "sites": [["Eu", "1a", 0, 0, 0], ["Cd", "2d", "1/3", "2/3", 0.3616], ["P", "2d", "1/3", "2/3", 0.753]]}}, "notes_on_the_results": {"notes": ["Relaxed EuCd₂P₂: space group P-3m1, 5 atoms in the primitive cell, 21.91 Å³ per atom, 6.65 g/cm³", "Neighbours: Eu has 6 P at 2.98 Å and 6 Cd at 3.51 Å [EuP₆ octahedron]. Cd has 4 P (3 at 2.60 and 1 at 2.75 Å), 3 Cd at 3.14 Å and 3 Eu at 3.51 Å [CdP₄ tetrahedron]. P has 4 Cd (3 at 2.60 and 1 at 2.75 Å) and 3 Eu at 2.98 Å.", "Formation energy: −0.643 eV per atom, from hcp Eu (space group P6_3/mmc, ferromagnetic in PBEsol; PBEsol puts this form 12 meV per atom lower than bcc Eu), hcp Cd (space group P6_3/mmc) and black P (space group Cmce; measured enthalpies usually start from red P or else from white P, which lies higher).", "Magnetism: undecided, since the lowest states are too close to rank with confidence. One has opposed spins and no net moment, and the results here are for another, which is ferromagnetic, with a net moment of 7.00 μB per formula unit (μ₀M = 0.744 T). The moments within atomic spheres, whose radii are about 0.4 of each atom's shortest bond and so grow with it, are Eu 6.71 μB.", "This is the lowest state found from seven collinear starts. On the structure relaxed from parallel spins, rougher runs with fewer k-points give the states these energies in meV per Eu, by the share of Eu–Eu pairs that are opposed: parallel, 0; none at 4.28 Å, all at 6.90 Å and none at 7.41 Å, +6.7; 1/3 at 4.28 Å, none at 6.90 Å and 2/3 at 7.41 Å, +16.3; 2/3 at 4.28 Å, all at 6.90 Å and 2/3 at 7.41 Å, +23. With the full k-points, and relaxed only where that promised a gain, the best other state lies 6.1 meV per Eu higher. The list leaves out further states, from +23 up.", "Band gap (PBEsol): none, as the valence and conduction bands overlap, by at least 0.25 eV. The density of states at the Fermi level, averaged over about 0.1 eV, is 0.14 per eV per atom. Its spin polarisation is 96%, in favour of the majority spin. It is on the verge of being a half-metal, and isn't counted as one: the minority spin has a gap of 1.05 eV, with the Fermi level within 0.05 eV of its upper edge. But PBEsol puts europium's filled 4f states too high, which often closes a gap, and makes what is said of the two spins unreliable. The electrons here nearly fill whole bands, so the real crystal may well be a semiconductor."], "on_the_method": {"caveats": ["The density of states at the Fermi level, averaged over about 0.1 eV, is 0.14 per eV per atom. Its spin polarisation is 96%, in favour of the majority spin. It is on the verge of being a half-metal, and isn't counted as one: the minority spin has a gap of 1.05 eV, with the Fermi level within 0.05 eV of its upper edge. But PBEsol puts europium's filled 4f states too high, which often closes a gap, and makes what is said of the two spins unreliable."]}}, "run_times": {"this_calculation": ["VASP, PBEsol single point, 7 runs (spin-polarised): from 23 s (5 atoms, 75 k-points, light settings) to 3.0 min (10 atoms, 144 k-points, light settings) on 16 vCPUs, summing to 10 min.", "VASP, PBEsol single point, 3 runs (20 atoms, 72 k-points, spin-polarised, light settings): 3.3 to 4.4 min each on 32 vCPUs, summing to 12 min.", "The learned potential PET-OMat, finite-difference Hessian to precondition DFT's relaxation (5 atoms): 16 s on 4 vCPUs (AMD EPYC).", "VASP, PBEsol relaxation (5 atoms, 240 k-points, spin-polarised, 3 steps): 2.3 min on 16 vCPUs (AMD EPYC).", "VASP, PBEsol single point with band energies (5 atoms, 450 k-points, bands at 612 k-points, spin-polarised): 8.8 min on 16 vCPUs (AMD EPYC).", "Together these used 12 vCPU-hours."]}}